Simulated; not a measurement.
{"material": "rutile TiO₂ with 1 Pb for Ti and 1 O vacancy in 8 formula units, in the lowest arrangement found, stress-free", "wanted": "its permittivity, soft modes and gap, as a capacitor's dielectric", "series": ["rutile TiO₂ with 1 M for Ti and 1 O vacancy in 8 formula units, in the lowest arrangement found, stress-free: M changes", "rutile TiO₂ with n times 1 Pb for Ti and 1 O vacancy, in the lowest arrangement found, stress-free: the share changes", "rutile TiO₂ with 1 Pb for Ti in 8 formula units, made neutral, in the lowest arrangement found, stress-free: what makes it neutral changes"], "method": "Plane-wave PAW DFT in VASP 6.6.1 (a patched build, r10 and r13), at 0 K and without spin, in a neutral periodic cell, Ti₇PbO₁₅. It has a cutoff of 600 eV, mostly the GW potentials, a correction for Pulay stress, and 16 k-points, moved a quarter of a step off Γ. The learned potential PET-MAD relaxed all 5 distinct arrangements of the added and missing atoms. It then searched for distortions from 184 shaken starts, and PBEsol relaxed its lowest 3 minima and went on from the lowest. The arrangements had two searches, of which the second and longer favoured symmetric ones, and replaced the first only if PBEsol put it 3 meV per formula unit lower. Each functional relaxed the atoms and the lattice itself, and went on downhill wherever a vibration at Γ was unstable, alone or with a strain, whose stiffness was taken from the learned potential. So only distortions with this cell's period were tried. Force constants are by central differences: along all 66 directions in PBEsol, and along the soft and polar ones (10 in r²SCAN+rVV10 and 10 in the LDA) in the others, with PBEsol's between the rest. Optical permittivities and Born charges are by perturbation theory, which VASP doesn't have for meta-GGAs. So each permittivity that is labelled r²SCAN+rVV10 has that functional's structure and forces, but PBEsol's optical part and Born charges on that structure. For fields of 1 MV/cm, the atoms are relaxed at fixed strain under the field's forces on their zero-field Born charges, with the symmetry that the field leaves. Gaps are on a finer mesh through Γ. A hybrid's is for the r²SCAN+rVV10 structure, as PBEsol's gap there plus the hybrid's change from it on a coarse mesh. The dielectric-dependent hybrid is PBE0 with its share of exact exchange set to 1 over PBEsol's mean optical permittivity there.", "definitions": "Permittivities are relative and at fixed strain, for one domain with classical ions at 0 K, and have no part from moving walls, hopping defects or carriers. a, b and c are the conventional axes of the ideal rutile structure, as this cell deforms them. Where it shears them, values along a, b and c are along the three perpendicular directions that lie nearest to them. A mean is a third of the trace. A numerical range is for every force constant being 0.1 eV/Å² stiffer or softer, and a permittivity is given as over a value where a direction that carries a dipole is too flat to resolve. The permittivity between two fields is the change in electric displacement over the change in field, each applied to the relaxed cell. An axis's soft mode is the lowest transverse vibration that gives at least a tenth of the ions' permittivity along it, or else the one that gives most. Where several give about a tenth, a slight change in the forces can change which that is. A negative frequency is an imaginary one. A polar distortion is one that allows a polarisation which the ions on their ideal sites wouldn't, and may be only a dopant's off-centring. Shifts are from the nearest ideal sites, less the anions' mean shift. Their polarisation has no part from the electrons, and includes that of the atoms that move around a dopant or vacancy, which isn't ferroelectricity. Space groups hold within 0.012 Å, and coordinations are Hoppe's effective ones. A cell's framework is the bonds of the cations on Ti's sites, up to 1.3 times each one's mean length. The cell counts as its phase while it keeps most of the ideal framework's bonds, gains few others, and keeps roughly its shape, so it may be tilted, distorted, or rebuilt around a dopant.", "known_errors": ["Against measurements, where the first method is judged by marks that were set beforehand. In these checks alone, a cell with any polar distortion counts as having a 1/ε of 0, since none of the measured crystals is ferroelectric.", "1/ε of rutile, anatase, SnO₂ and GeO₂ at room temperature, in r²SCAN+rVV10, PBEsol and the LDA: 7 values are off by a mean 27%, 31% and 21%, or with signs −23%, −31% and −19% (mark 20%). That misses.", "1/ε of rutile, titanates and BaZrO₃ under 50 K, in r²SCAN+rVV10, PBEsol and the LDA: 6 values are off by a mean 32%, 49% and 31%, or with signs −27%, −49% and −2.7% (mark 20%). That misses.", "1/ε between undoped oxides or their axes, in r²SCAN+rVV10, PBEsol and the LDA: 20 changes are off by 23%, 24% and 26% of their mean size (mark 50%); the sign is right in 20, 20 and 20 of 20 (mark 80%). That passes. Scored again afterwards, with each polar cell's own permittivity: 20 changes are off by 24%, 26% and 26% of their mean size; the sign is right in 20, 19 and 20 of 20.", "1/ε with doping or alloying, in rutile, perovskites and MgO, where Al in rutile has only a sign, in r²SCAN+rVV10, PBEsol and the LDA: 7 changes are off by 132%, 122% and 136% of their mean size (mark 50%); the sign is right in 8, 5 and 7 of 10 (mark 80%). That misses. Scored again afterwards, with each polar cell's own permittivity: 7 changes are off by 62%, 72% and 63% of their mean size; the sign is right in 8, 6 and 7 of 10.", "SrTiO₃'s permittivity between ±1 MV/cm at room temperature, from a fit that is probably extrapolated, and which of two directions in rutile a field lowers more, in r²SCAN+rVV10, PBEsol and the LDA: 1 value is off by 39%, 54% and 17%, or with signs 39%, 54% and 17% (mark 30%); the sign is right in 1, 1 and 1 of 1 (mark 100%). That misses.", "Undoped oxides' soft modes at room temperature, in r²SCAN+rVV10, PBEsol and the LDA: 11 values are off by a mean 17%, 27% and 15%, or with signs −14%, −27% and −9% (mark 15%). That misses.", "Undoped oxides' lattice constants at room temperature, in r²SCAN+rVV10, PBEsol and the LDA: 12 values are off by a mean 0.2%, 0.3% and 1.2%, or with signs −0.2%, −0.3% and −1.2% (mark 0.5%). That passes.", "Undoped oxides' optical permittivity, which for the first method is PBEsol's on its structure, in r²SCAN+rVV10, PBEsol and the LDA: 7 values are off by a mean 15%, 16% and 15%, or with signs 15%, 16% and 15% (mark 10%). That misses.", "Undoped oxides' gaps, mostly optical ones, in HSE06, the dielectric-dependent hybrid, r²SCAN+rVV10, PBEsol and the LDA: 18 values are off by a mean 8%, 6%, 29%, 42% and 40%, or with signs −2.6%, 3.0%, −29%, −42% and −40% (mark 10%); 11 changes are off by 38%, 20%, 38%, 48% and 43% of their mean size (mark 50%); the sign is right in 10, 11, 10, 9 and 10 of 11 (mark 80%). That passes.", "Undoped rutile TiO₂ is much too soft here. Its permittivity in r²SCAN+rVV10 is about 270 along a and 440 along c, against a measured 90 and 167 at room temperature, and 115 and 251 at 4 K (Samara and Peercy). So it probably turns polar too readily with strain or dopants. In PBEsol even the stress-free crystal distorts, by its vibration at (½, ½, ¼), which the real one doesn't.", "A ferroelectric cell's permittivity is that of one frozen domain. So a dopant or strain that makes it more polar can lower it here, and yet raise it at room temperature, by bringing the Curie point nearer. No such permittivity has a check against measurements.", "A finer k-mesh moved a soft mode's force constant by up to 0.1 eV/Å² in rutile, anatase and SrTiO₃, which is about 3% of a permittivity of 100, and 30% of one of 1,000. Equivalent axes can differ by as much. Four cases were repeated whole on finer meshes, which moved their gaps by under 1%.", "In the first 63 repeats in Quantum ESPRESSO, with other potentials, PBEsol's 1/ε differed by a median 3%. Soft crystals differed more: KTaO₃'s permittivity was about 330 here and 2,500 there, and BaO's 109 and 75.", "A doped cell is one arrangement, and not an average over them. So the arrangement, and the cell's shape, can decide the sign of a change, and of a trend with the share.", "The learned potential slightly favours polar forms. Of the first 135 cells that were searched again from another seed, two ended lower, by 1 and 4 meV per formula unit. "], "doubts": ["Some of these results are doubtful; see the notes after them."], "static_permittivity_along_a_b_c": {"r²SCAN+rVV10": [51.4, 51.4, 58.4], "PBEsol": [55.1, 55.1, 66.2], "LDA": [51.6, 51.6, 60.8]}, "mean_static_permittivity": {"r²SCAN+rVV10": 53.7, "PBEsol": 58.8, "LDA": 54.7}, "principal_static_permittivities": {"r²SCAN+rVV10": [47.8, 53.3, 60.1], "PBEsol": [49.1, 59.3, 68.0], "LDA": [48.5, 51.8, 63.7]}, "optical_permittivity_along_a_b_c": {"PBEsol on the r²SCAN+rVV10 structure": [6.67, 6.67, 7.33], "PBEsol": [6.64, 6.64, 7.3], "LDA": [6.82, 6.82, 7.47]}, "along c (the most polarisable axis in PBEsol)": {"static_permittivity's_numerical_range": {"r²SCAN+rVV10": [57.3, 59.6], "PBEsol": [64.7, 67.8], "LDA": [59.6, 62.0]}, "permittivity_between_fields_of_±1_MV_per_cm": {"r²SCAN+rVV10": 58.0, "PBEsol": 65.4, "LDA": 60.2}, "polarisation_gained_in_each_field_uC_per_cm2": {"r²SCAN+rVV10": [4.85, 5.25], "PBEsol": [5.4, 6.0], "LDA": [5.1, 5.39]}, "energy_stored_in_each_field_J_per_cm3": {"r²SCAN+rVV10": [2.36, 2.64], "PBEsol": [2.61, 3.02], "LDA": [2.5, 2.69]}}, "soft_mode_along_a_b_c_per_cm": {"r²SCAN+rVV10": [130, 130, 159], "PBEsol": [126, 126, 149], "LDA": [130, 130, 157]}, "its_share_of_the_ions'_permittivity": {"r²SCAN+rVV10": [0.15, 0.15, 0.5], "PBEsol": [0.14, 0.14, 0.54], "LDA": [0.14, 0.14, 0.49]}, "the_cell's_lowest_and_highest_optical_vibration_per_cm": {"PBEsol": [63, 835]}, "gap_eV": {"r²SCAN+rVV10": 2.58, "PBEsol": 2.26, "LDA": 2.17, "HSE06": 3.57, "dielectric-dependent hybrid": 3.43}, "dielectric-dependent_hybrid's_share_of_exact_exchange": 0.145, "space_group": {"r²SCAN+rVV10": "Cm, whose arrangement is itself polar", "PBEsol": "Cm, whose arrangement is itself polar", "LDA": "Cm, whose arrangement is itself polar"}, "a_b_c_A": {"r²SCAN+rVV10": [4.668, 4.668, 2.975], "PBEsol": [4.678, 4.678, 2.965], "LDA": [4.624, 4.624, 2.945]}, "angles_deg": {"r²SCAN+rVV10": [89.2, 89.2, 87.3], "PBEsol": [89.2, 89.2, 87.2], "LDA": [89.1, 89.1, 87.5]}, "volume_per_formula_unit_A3": {"r²SCAN+rVV10": 32.37, "PBEsol": 32.4, "LDA": 31.45}, "mean_polar_shift_of_Ti_along_a_b_c_A": {"r²SCAN+rVV10": [0.0, 0.0, -0.097], "PBEsol": [-0.004, -0.004, -0.102], "LDA": [0.002, 0.002, -0.102]}, "polarisation_of_the_ions'_shifts_by_formal_charges_uC_per_cm2": {"r²SCAN+rVV10": 24.9, "PBEsol": 25.3, "LDA": 26.5}, "what_explains_them_in_r²SCAN+rVV10": {"by_element": {"Pb": {"mean_bond_A": 2.316, "shortest_bond_A": 2.199, "coordination": 4.3, "largest_shift_A": 1.01, "mean_PBEsol_born_charge_along_a_b_c_e": [3.91, 3.91, 3.03]}, "Ti": {"mean_bond_A": 1.925, "shortest_bond_A": 1.737, "coordination": 5.2, "largest_shift_A": 0.42, "mean_PBEsol_born_charge_along_a_b_c_e": [5.53, 5.53, 6.36]}, "O": {"largest_shift_A": 0.25, "mean_PBEsol_born_charge_along_a_b_c_e": [-2.84, -2.84, -3.17]}}, "framework's_bonds": {"ideal": 45, "lost": 0, "new": 2}, "cations_on_the_sites_beside_each_anion_vacancy": ["Pb Ti Ti"], "valence_edge": {"over_the_mean_potential_at_the_oxygen_cores_eV": 122.68, "elements'_shares": {"O": 0.69, "Pb": 0.23, "Ti": 0.07}}, "conduction_edge": {"over_the_mean_potential_at_the_oxygen_cores_eV": 125.26, "elements'_shares": {"Ti": 0.92, "O": 0.07}}}, "changes": {"from": "rutile TiO₂, stress-free", "1000 over the mean static permittivity": {"r²SCAN+rVV10": 15.5, "PBEsol": 14.9, "LDA": 14.2, "methods_agree_on_the_sign": "yes"}, "the permittivity between fields of ±1 MV/cm along the most polarisable axis": {"r²SCAN+rVV10": -246.0, "PBEsol": -349.6, "LDA": -211.8, "methods_agree_on_the_sign": "yes"}, "the gap, in eV": {"r²SCAN+rVV10": 0.37, "PBEsol": 0.39, "LDA": 0.33, "HSE06": 0.17, "dielectric-dependent hybrid": 0.43, "methods_agree_on_the_sign": "yes"}}, "r²SCAN+rVV10_structure": {"cell_A": [[4.775, 4.775, 0.063], [4.558, -4.558, 0.0], [-4.707, -0.149, -5.98]], "fractional_positions": {"Pb": "0.5382 0.9080 0.8161", "Ti": "0.1342 0.6355 0.2711; 0.8730 0.3905 0.7810; 0.2033 0.2472 0.4944; 0.6089 0.1480 0.2960; 0.0553 0.9994 0.9989; 0.7707 0.7414 0.4829; 0.4670 0.4914 0.9828", "O": "0.3528 0.1817 0.7405; 0.3528 0.5588 0.7405; 0.0351 0.7380 0.4760; 0.4424 0.7301 0.4602; 0.1051 0.3105 0.2361; 0.1051 0.9257 0.2361; 0.1877 0.4990 0.9980; 0.8722 0.0659 0.7478; 0.8722 0.6819 0.7478; 0.5450 0.2564 0.5128; 0.9290 0.2490 0.4980; 0.6221 0.4162 0.2381; 0.3217 0.0088 0.0176; 0.6221 0.8219 0.2381; 0.7895 0.4945 0.9890"}}, "notes_on_the_results": {"doubts": ["The rutile cell is partly rebuilt, since its framework has 2 bonds that the ideal phase lacks.", "In r²SCAN+rVV10, PBEsol and the LDA the cell is polar, so its permittivity may be a frozen ferroelectric's, and far from that at room temperature."]}, "run_times": ["a search with the learned potential PET-MAD, 4 runs (23 atoms): 115 to 199 s each on 16 vCPUs (AMD EPYC, Intel Xeon).", "a search with the learned potential PET-MAD, 4 runs (23 atoms): 161 to 241 s each on 32 vCPUs (AMD EPYC).", "PBEsol relaxation in VASP, 27 runs (23 atoms): 66 to 546 s each on 16 vCPUs (AMD EPYC, Intel Xeon).", "PBEsol forces on displaced atoms in VASP, 19 runs (23 atoms): 796 to 1,970 s each on 16 vCPUs (AMD EPYC, Intel Xeon).", "r²SCAN+rVV10 relaxation in VASP, 13 runs (23 atoms): 298 to 1,034 s each on 16 vCPUs (AMD EPYC, Intel Xeon).", "PBEsol permittivity and Born charges by perturbation theory in VASP, 5 runs (23 atoms): 637 to 1,402 s each on 16 vCPUs (AMD EPYC, Intel Xeon).", "r²SCAN+rVV10 forces on displaced atoms in VASP, 10 runs (23 atoms): 579 to 1,695 s each on 16 vCPUs (AMD EPYC, Intel Xeon).", "LDA relaxation in VASP, 13 runs (23 atoms): 71 to 374 s each on 16 vCPUs (AMD EPYC, Intel Xeon).", "LDA forces on displaced atoms in VASP, 7 runs (23 atoms): 177 to 1,349 s each on 16 vCPUs (AMD EPYC, Intel Xeon).", "r²SCAN+rVV10 relaxation under constant forces in VASP, 2 runs (23 atoms): 1,292 to 1,551 s each on 16 vCPUs (AMD EPYC).", "r²SCAN+rVV10 levels on a fine mesh in VASP (23 atoms): 505 s on 16 vCPUs (AMD EPYC).", "PBEsol relaxation under constant forces in VASP, 2 runs (23 atoms): 199 to 365 s each on 16 vCPUs (AMD EPYC, Intel Xeon).", "PBEsol levels on a fine mesh in VASP, 7 runs (23 atoms): 187 to 370 s each on 16 vCPUs (AMD EPYC, Intel Xeon).", "LDA permittivity and Born charges by perturbation theory in VASP (23 atoms): 1,140 s on 16 vCPUs (AMD EPYC).", "LDA relaxation under constant forces in VASP, 2 runs (23 atoms): 195 to 241 s each on 16 vCPUs (AMD EPYC, Intel Xeon).", "LDA levels on a fine mesh in VASP (23 atoms): 235 s on 16 vCPUs (AMD EPYC).", "HSE06 single point in VASP, 6 runs (23 atoms): 458 to 752 s each on 32 vCPUs (AMD EPYC, Intel Xeon).", "dielectric-dependent hybrid single point in VASP (23 atoms): 373 s on 32 vCPUs (Intel Xeon).", "a relaxation with the learned potential PET-MAD (23 atoms): 57 s on 8 vCPUs (AMD EPYC)."]}